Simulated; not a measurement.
{"material": "amorphous SiO₂/largely crystalline HfO₂ with an oxide layer of 75% Ce and 25% Sc", "family": "dipole layers between amorphous silica and largely crystalline hafnia", "design": {"dopant": "Ce", "codopant": "Sc", "share": 25}, "added_cations_1e14_per_cm2": {"Ce": 5.44, "Sc": 1.81}, "method": "Learned potentials made this structure. NEP89 quenched the two films, and PET-MAD relaxed them, and then, with every mass set to 25 u, melted the middle of the stack at 5000 K, held it at 3200 K for 4.5 ps, cooled it to 1400 K in 9 ps and then to 100 K, and relaxed it. r²SCAN at 500 eV (PAW, Γ point, dipole correction) then relaxed it for up to 12 steps, towards 0.12 eV/Å. Atoms tagged 0 stayed where the potentials put them, and those tagged 2 moved as one body. The undoped stacks' and crystalline oxides' values were calculated beforehand in the DFT code, with the same PAW files. A threshold shift is the vacuum step of a blank, which is the same stack with a layer of HfO₂, less this stack's.", "check_against_measurements": "This method missed its check: for six elements, differences between mean shifts were 0.32 V off, where 0.25 was allowed and predicting no change gives 0.44. That supports a large change's direction, and not its size. The other quantities are unchecked. No measured shift was compared for Ce. Measured with Sc alone, in other stacks: −0.05 V for a whole film of its oxide, with fixed charge taken out (Adachi et al., ECS Transactions 11(4), 157, 2007).", "limits": "There is no silicon channel, gate metal or fixed charge, and the layer was put at the interface by hand. The potentials have no explicit long-range electrostatics. PET-MAD's energies favour large dipoles more than r²SCAN's do, so it probably exaggerates differences between layers. The slab's free faces can set its gap. The melt's height is fixed by an assumed volume for each oxide, which the added thickness mostly repeats.", "note": "This is one small glass. Its step scatters from glass to glass by 0.6 to 1.2 V, depending on the layer, so only the mean of many is a prediction. A state's shares are as the DFT code divides it among the atoms, and another division would give other shares.", "zero_of_the_shifts": "The blank only adds HfO₂ to HfO₂, which should shift nothing, yet its vacuum step lies 0.26 ± 0.05 V from that of the stack with no layer, for an unknown cause. So the zero of these shifts is unsure by about that much, and those from the blank were mostly more negative than the measured ones.", "threshold_shift_of_all_cells_V": {"mean": -0.376, "standard_error": 0.057, "cells": 125, "mean_from_the_stack_with_no_layer": -0.111}, "left_out_of_the_mean_because": "the gap was under 0.2 eV", "r2SCAN": {"vacuum_step_hafnia_less_silica_eV": 0.006, "slab_gap_eV": 0.176, "highest_filled_state_shares": {"Si": 0.0, "O": 0.96, "Hf": 0.04, "Ce": 0.0, "Sc": 0.0}, "lowest_empty_state_shares": {"Si": 0.0, "O": 0.03, "Hf": 0.0, "Ce": 0.96, "Sc": 0.0}, "threshold_shift_V": -1.923, "largest_force_left_eV_per_angstrom": 0.093, "dopants": {"Ce": {"effective_coordination_number": 4.52, "oxygen_bond_angstrom": 2.211, "share_of_its_oxygens_on_Si": 0.33, "share_of_its_oxygens_on_Hf": 0.54}, "Sc": {"effective_coordination_number": 5.33, "oxygen_bond_angstrom": 2.105, "share_of_its_oxygens_on_Si": 0.3, "share_of_its_oxygens_on_Hf": 0.4}}, "Si_O_Si_bridges": 43, "oxygens_on_one_Si": 10, "O_O_bonds": 0}, "structure_from_the_learned_potentials": {"cell_angstrom": [10.5, 10.5, 29.0], "elements": "Si Si O O Si O Si O O O O O Si O O O Si O O O O Si O O Si O O O O O Si O O O O O O Si O O Si O O O Si O O O O O O Si O Si O O O Si O Si Si O Si Si Si Si Si O Si O Si O O O O Hf O Hf O O Hf O O Hf Hf Hf O Hf Hf O Hf O O O O O O O O Hf Hf O O O Hf Hf O Hf O O O O O Hf O O Hf Hf O O O Hf O O O O O Hf O O O Hf Hf O O O O Hf Hf Hf O O O O O Ce O Ce O Ce O O Ce O Ce Sc O O O Ce O O O O O O Sc", "tags": "11101100101010010100111100111001100011101110011100100000011110100000011022212222111112112111122221212221221222112112221111211121112221221121212111111111111111111111111", "positions_angstrom": [[9.05, 8.596, 11.195], [2.44, 10.475, 11.954], [9.405, 7.734, 9.867], [8.092, 8.083, 7.614], [0.206, 2.772, 8.885], [2.639, 5.499, 15.529], [3.524, 4.917, 7.639], [3.116, 3.634, 6.695], [3.109, 8.133, 9.935], [4.098, 6.416, 5.147], [5.395, 7.954, 12.389], [0.769, 2.7, 5.718], [2.32, 7.592, 11.249], [2.774, 8.664, 6.117], [2.64, 6.227, 7.28], [7.677, 1.84, 9.585], [5.498, 5.743, 5.779], [0.533, 4.07, 9.805], [1.29, 6.825, 5.191], [4.812, 10.078, 5.711], [5.456, 8.953, 9.838], [1.871, 4.834, 10.324], [8.219, 4.243, 10.787], [3.562, 0.113, 10.748], [6.309, 0.128, 5.905], [5.06, 5.32, 7.286], [7.511, 9.065, 11.27], [3.108, 4.624, 9.201], [2.588, 4.139, 11.591], [6.863, 2.955, 7.349], [2.055, 2.389, 6.674], [5.142, 1.871, 9.129], [1.742, 8.985, 11.874], [10.346, 6.828, 7.532], [1.585, 2.335, 8.232], [8.13, 5.674, 8.626], [9.87, 9.963, 11.248], [7.927, 2.636, 10.988], [1.832, 7.33, 19.696], [6.619, 6.899, 5.723], [10.289, 0.992, 11.164], [10.233, 1.454, 9.631], [9.353, 7.703, 12.5], [3.594, 10.123, 8.146], [2.75, 7.057, 5.886], [5.836, 4.419, 9.893], [6.798, 6.67, 10.606], [0.16, 0.851, 16.394], [6.418, 1.572, 5.146], [9.166, 7.465, 5.291], [6.586, 2.541, 11.889], [3.431, 10.082, 6.54], [10.021, 4.987, 5.781], [7.791, 7.989, 6.006], [2.642, 0.963, 6.176], [6.151, 4.342, 5.172], [6.517, 0.387, 7.49], [6.233, 8.128, 11.014], [0.646, 7.85, 14.42], [3.947, 9.492, 9.6], [4.477, 7.019, 13.371], [9.66, 3.036, 7.701], [7.218, 5.248, 9.937], [9.029, 7.041, 8.453], [10.364, 6.546, 5.921], [6.956, 3.012, 5.715], [6.589, 1.735, 8.376], [8.534, 3.008, 5.319], [9.867, 3.431, 6.126], [9.18, 1.989, 11.839], [9.53, 7.883, 14.1], [7.341, 9.453, 5.453], [5.972, 7.359, 23.848], [8.364, 9.108, 21.841], [3.164, 0.358, 23.795], [0.318, 2.649, 14.858], [5.642, 2.109, 22.037], [9.781, 0.355, 22.326], [5.971, 0.359, 23.848], [3.114, 9.11, 21.838], [0.638, 6.007, 15.578], [9.989, 6.278, 17.433], [0.765, 4.475, 14.015], [0.371, 0.792, 18.405], [2.834, 5.592, 19.849], [7.115, 9.108, 23.425], [4.096, 8.65, 17.845], [8.114, 2.005, 19.805], [4.53, 7.359, 22.321], [7.733, 4.89, 18.186], [3.774, 7.066, 16.641], [1.674, 7.559, 16.773], [6.075, 1.707, 14.951], [5.642, 5.608, 22.036], [3.114, 2.11, 21.839], [0.722, 0.355, 23.851], [3.114, 5.612, 21.839], [9.563, 9.456, 18.001], [8.412, 3.86, 23.8], [9.766, 4.314, 18.378], [1.867, 5.606, 23.426], [5.971, 3.86, 23.85], [0.392, 9.107, 22.038], [4.27, 0.158, 20.009], [7.116, 5.608, 23.426], [1.867, 2.106, 23.426], [7.037, 0.252, 19.67], [7.116, 2.108, 23.426], [0.722, 3.857, 23.854], [3.162, 3.858, 23.794], [9.629, 0.48, 20.131], [4.276, 7.223, 20.231], [8.363, 2.11, 21.842], [8.288, 9.145, 19.627], [6.426, 2.631, 18.914], [3.163, 7.359, 23.797], [9.779, 7.356, 22.326], [4.53, 3.86, 22.322], [1.276, 4.625, 18.941], [9.235, 2.253, 18.099], [9.402, 3.69, 20.211], [5.528, 4.374, 18.33], [0.391, 5.606, 22.039], [4.49, 4.276, 20.05], [4.451, 3.009, 17.273], [9.682, 7.675, 20.081], [0.391, 2.107, 22.041], [2.457, 3.632, 17.23], [7.104, 4.753, 15.488], [2.493, 2.825, 15.241], [0.723, 7.356, 23.851], [1.868, 9.105, 23.425], [9.779, 3.856, 22.327], [8.806, 2.445, 14.806], [8.412, 7.359, 23.801], [8.413, 0.357, 23.799], [5.572, 6.155, 17.084], [0.387, 7.916, 18.458], [4.531, 0.36, 22.323], [3.282, 8.885, 19.664], [5.642, 9.109, 22.035], [7.327, 7.927, 18.421], [8.363, 5.61, 21.841], [4.287, 2.92, 13.197], [0.389, 3.973, 16.542], [4.561, 2.97, 10.848], [1.349, 1.128, 11.591], [6.626, 3.56, 14.082], [4.218, 7.762, 14.792], [8.286, 0.582, 15.79], [3.291, 0.249, 16.081], [3.072, 6.878, 12.503], [7.638, 6.634, 16.84], [1.436, 6.372, 10.636], [1.669, 9.898, 15.199], [2.906, 4.403, 13.716], [6.749, 0.042, 16.999], [4.864, 5.463, 13.57], [3.174, 0.127, 13.377], [5.208, 0.786, 18.216], [1.548, 9.686, 18.778], [1.861, 2.074, 18.267], [0.687, 0.854, 14.024], [8.776, 9.156, 14.758], [3.507, 5.355, 17.944], [9.141, 6.512, 14.897], [4.072, 1.492, 14.675]]}, "structure_after_r2SCAN": {"cell_angstrom": [10.5, 10.5, 29.0], "elements": "Si Si O O Si O Si O O O O O Si O O O Si O O O O Si O O Si O O O O O Si O O O O O O Si O O Si O O O Si O O O O O O Si O Si O O O Si O Si Si O Si Si Si Si Si O Si O Si O O O O Hf O Hf O O Hf O O Hf Hf Hf O Hf Hf O Hf O O O O O O O O Hf Hf O O O Hf Hf O Hf O O O O O Hf O O Hf Hf O O O Hf O O O O O Hf O O O Hf Hf O O O O Hf Hf Hf O O O O O Ce O Ce O Ce O O Ce O Ce Sc O O O Ce O O O O O O Sc", "tags": "11101100101010010100111100111001100011101110011100100000011110100000011022212222111112112111122221212221221222112112221111211121112221221121212111111111111111111111111", "positions_angstrom": [[8.988, 8.572, 11.161], [2.403, 10.367, 11.92], [9.415, 7.772, 9.824], [8.092, 8.083, 7.614], [0.183, 2.696, 8.877], [2.358, 5.175, 15.216], [3.524, 4.917, 7.639], [3.116, 3.634, 6.695], [2.917, 8.111, 9.76], [4.098, 6.416, 5.147], [5.462, 7.791, 12.46], [0.769, 2.7, 5.718], [2.242, 7.528, 11.117], [2.774, 8.664, 6.117], [2.64, 6.227, 7.28], [7.691, 1.82, 9.572], [5.498, 5.743, 5.779], [0.485, 3.978, 9.818], [1.29, 6.825, 5.191], [4.812, 10.078, 5.711], [5.349, 8.742, 9.849], [1.816, 4.768, 10.283], [8.236, 4.21, 10.767], [3.581, -0.032, 10.774], [6.309, 0.128, 5.905], [5.06, 5.32, 7.286], [7.447, 9.052, 11.22], [3.085, 4.613, 9.191], [2.532, 4.027, 11.527], [6.863, 2.955, 7.349], [2.055, 2.389, 6.674], [5.151, 1.873, 9.151], [1.677, 8.889, 11.824], [10.346, 6.828, 7.532], [1.585, 2.335, 8.232], [8.13, 5.674, 8.626], [9.817, 9.928, 11.268], [7.954, 2.617, 10.969], [1.405, 6.786, 19.565], [6.619, 6.899, 5.723], [10.3, 0.926, 11.127], [10.22, 1.344, 9.573], [9.273, 7.569, 12.379], [3.594, 10.123, 8.146], [2.75, 7.057, 5.886], [5.848, 4.394, 9.882], [6.852, 6.616, 10.637], [-0.12, 0.322, 16.178], [6.418, 1.572, 5.146], [9.166, 7.465, 5.291], [6.602, 2.5, 11.861], [3.431, 10.082, 6.54], [10.021, 4.987, 5.781], [7.791, 7.989, 6.006], [2.642, 0.963, 6.176], [6.151, 4.342, 5.172], [6.517, 0.387, 7.49], [6.209, 8.036, 11.045], [0.51, 7.628, 14.345], [3.893, 9.394, 9.569], [4.435, 6.76, 13.233], [9.66, 3.036, 7.701], [7.238, 5.217, 9.931], [9.029, 7.041, 8.453], [10.364, 6.546, 5.921], [6.956, 3.012, 5.715], [6.589, 1.735, 8.376], [8.534, 3.008, 5.319], [9.867, 3.431, 6.126], [9.242, 1.994, 11.792], [9.406, 7.724, 13.982], [7.341, 9.453, 5.453], [5.563, 6.776, 23.61], [7.955, 8.525, 21.603], [2.755, -0.225, 23.558], [-0.012, 2.345, 14.532], [5.234, 1.526, 21.799], [9.372, -0.228, 22.088], [5.562, -0.224, 23.61], [2.706, 8.526, 21.601], [0.303, 5.625, 15.419], [9.57, 5.738, 17.25], [0.472, 4.136, 13.763], [-0.018, 0.226, 18.205], [2.442, 5.057, 19.628], [6.706, 8.525, 23.188], [3.744, 8.16, 17.651], [7.691, 1.44, 19.568], [4.121, 6.776, 22.084], [7.318, 4.345, 17.998], [3.466, 6.543, 16.449], [1.338, 6.911, 16.71], [5.913, 1.446, 15.022], [5.234, 5.025, 21.798], [2.705, 1.527, 21.601], [0.313, -0.228, 23.614], [2.705, 5.029, 21.601], [9.136, 8.85, 17.788], [8.003, 3.276, 23.562], [9.34, 3.756, 18.126], [1.458, 5.023, 23.188], [5.562, 3.277, 23.612], [-0.017, 8.524, 21.8], [3.886, -0.438, 19.763], [6.708, 5.025, 23.189], [1.458, 1.523, 23.188], [6.632, -0.316, 19.406], [6.707, 1.524, 23.189], [0.313, 3.274, 23.616], [2.753, 3.275, 23.557], [9.21, -0.07, 19.886], [3.872, 6.641, 19.963], [7.955, 1.526, 21.604], [7.883, 8.576, 19.448], [6.031, 2.015, 18.56], [2.755, 6.776, 23.56], [9.37, 6.773, 22.089], [4.122, 3.276, 22.084], [0.871, 4.098, 18.689], [8.806, 1.66, 17.803], [9.01, 3.09, 19.932], [5.14, 3.782, 18.092], [-0.017, 5.023, 21.802], [4.078, 3.668, 19.785], [4.045, 2.509, 16.884], [9.252, 7.08, 19.855], [-0.018, 1.524, 21.804], [2.03, 3.094, 17.093], [7.274, 4.516, 15.281], [2.104, 2.419, 15.038], [0.314, 6.773, 23.613], [1.459, 8.522, 23.188], [9.37, 3.273, 22.089], [8.499, 2.08, 14.605], [8.004, 6.776, 23.563], [8.004, -0.226, 23.561], [5.221, 5.508, 16.748], [-0.008, 7.354, 18.285], [4.122, -0.223, 22.086], [2.857, 8.312, 19.472], [5.233, 8.526, 21.798], [6.764, 7.371, 18.382], [7.955, 5.027, 21.604], [4.171, 2.651, 13.185], [0.052, 3.528, 16.284], [4.56, 2.974, 10.868], [1.386, 1.067, 11.475], [6.421, 3.296, 14.058], [4.071, 7.352, 14.698], [7.929, 0.26, 15.688], [3.132, -0.102, 16.05], [3.131, 6.805, 12.243], [7.279, 6.216, 16.745], [1.339, 6.289, 10.574], [1.427, 9.685, 14.99], [2.644, 4.034, 13.614], [6.399, -0.678, 16.68], [4.802, 5.182, 13.314], [3.035, -0.005, 13.386], [4.834, 0.048, 17.943], [1.154, 9.131, 18.537], [1.444, 1.537, 18.104], [0.414, 0.537, 13.739], [8.654, 9.035, 14.531], [3.131, 4.812, 17.715], [8.949, 6.382, 14.765], [3.885, 1.303, 14.819]]}, "run_times": ["melt and quench of 2 cells with the learned potential PET-MAD, 64 runs (167 atoms): 2,553 to 7,236 s each on 4 vCPUs (AMD EPYC, Intel Xeon).", "r²SCAN relaxation, 128 runs (167 atoms): 514 to 8,829 s each on 16 vCPUs (AMD EPYC, Intel Xeon).", "HSE06 single point, 4 runs (167 atoms): 463 to 1,348 s each on 16 vCPUs (AMD EPYC, Intel Xeon)."]}